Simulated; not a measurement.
{"formula": "PdPtCuIn", "space_group": "Pmmm", "property": "orbital make-up of the electronic states", "method": {"name": "r²SCAN, with Löwdin's projections of the states", "program": "our DFT code", "known_error": "In our tests on 61 crystals, our DFT code and VASP agreed within 0.05 eV on a centre and 1 point on a share nine times in ten, but another choice of orbitals often changes a share by 10 to 60% of itself, and typically moves a centre by 0.1 eV, or by 0.3 for an early metal's d and 0.7 for a metal's p."}, "notes": ["Our DFT code projects the states on free atoms' orbitals, made orthogonal by Löwdin's method, and our own script averages over energy, so counts and shares are approximate.", "A shell's centre is the mean energy of the middle 80% of its filled states, over all its element's atoms, and its marks are the means around their 10% and 90% points. Its count includes its share of the bonds, so a formally empty shell has one too.", "Energies are from the Fermi level, and states are counted down to −12 eV, or −17 for In 5s and In 5p. A shell may have gaps between its marks, so its centre is a mean and needn't be a level. Weight in a distant band can pull a mark far out, and the centre too.", "Densities of states are of both spins, and are converged to about 5%, except beside narrow peaks and in dips. Those at the Fermi level are averaged over about 0.1 eV, so beside a steep edge they take in its tail.", "The rest of the states lies in shells that aren't named, such as most elements' outer s, or in no orbital, as between the atoms. Most metals' empty p shells aren't projected on, so their neighbours' counts and shares take in part of that weight.", "These states are calculated without spin–orbit coupling, which would split In 5p and Pt 5d."], "values": {"filled_shells": {"Pd 4d": {"electrons_per_atom": 9.4, "centre_eV": -3.11, "lower_mark_eV": -5.0, "upper_mark_eV": -1.4}, "Pt 5d": {"electrons_per_atom": 9.1, "centre_eV": -3.17, "lower_mark_eV": -5.1, "upper_mark_eV": -1.3}, "Cu 3d": {"electrons_per_atom": 9.7, "centre_eV": -2.55, "lower_mark_eV": -4.0, "upper_mark_eV": -1.4}, "In 5s": {"electrons_per_atom": 1.2, "centre_eV": -6.44, "lower_mark_eV": -8.9, "upper_mark_eV": -1.0}, "In 5p": {"electrons_per_atom": 2.1, "centre_eV": -4.35, "lower_mark_eV": -7.1, "upper_mark_eV": -1.3}}, "states_at_the_fermi_level_per_eV_per_atom": 0.21, "mean_states_per_eV_per_atom_in_ranges_from_the_fermi_level": {"−1.5 to 0 eV": 0.67, "−0.3 to 0 eV": 0.21, "0 to 0.3 eV": 0.22, "0 to 1.5 eV": 0.29}, "shares_at_the_fermi_level_percent": {"In 5p": 27, "Pt 5d": 16, "Pd 4d": 15, "Cu 3d": 11, "In 5s": 10, "the rest": 22}, "states_at_the_fermi_level_per_eV_per_atom_of_its_element": {"Pd 4d": 0.13, "Pt 5d": 0.14, "Cu 3d": 0.091, "In 5s": 0.088, "In 5p": 0.23}}, "structure": {"cell": {"a": 3.714, "b": 4.037, "c": 4.087}, "sites": [["Pd", "1a", 0, 0, 0], ["Pt", "1g", 0, 0.5, 0.5], ["Cu", "1d", 0.5, 0, 0.5], ["In", "1f", 0.5, 0.5, 0]], "relaxed_in": "r²SCAN", "starting_structure": "a calculated one from the Alexandria database"}, "ground_state": {"method": "r²SCAN", "program": "our DFT code", "energy_above_hull_meV_per_atom": 17, "magnetic_order": "none"}, "notes_on_the_results": {"notes": ["Within 1.5 eV of the Fermi level the density of states, per eV and atom and averaged over about 0.1 eV, is highest (1.28) at −1.15 eV. Within 1.5 eV of the Fermi level it is lowest (0.20) at −0.05 eV.", "The remaining notes are on the crystal's structure and ground state.", "The crystal lies 17 meV per atom above another structure of this formula, one from OQMD in space group I-4m2."]}, "run_times": {"this_property": ["Our DFT code, r²SCAN single point with density of states (4 atoms, 810 k-points, 4,608-point k-mesh for the density of states): 46 s on 4 vCPUs (Intel Xeon)."]}}